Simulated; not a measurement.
{"formula": "NpCr2Ge2", "space_group": "Immm", "property": "altermagnetism and spin splitting", "method": {"name": "r²SCAN", "program": "dft", "known_error": "Its classing of a given order agreed with a second analysis for all 137 antiferromagnets in our tests, so it is as sure as the calculated order and structure."}, "notes": ["These values belong to the calculated collinear order, which may well not be the real one, and another order would have others.", "In the calculated order, spins are opposed in all of the Cr–Cr pairs at 2.86 Å and in all of the Cr–Np pairs at 3.37 Å. The real crystal's pattern can be another.", "The values leave out spin–orbit coupling.", "The remaining notes are on the crystal's structure and ground state.", "A partly filled 5f shell has several states in r²SCAN, and a calculation can end in one that is up to 0.1 eV per atom above the lowest, with another gap and another ranking of the magnetic orders. In our tests, r²SCAN's volumes for metals with moments on uranium, plutonium or americium ran from 6% too small to 15% too large. An order of the 5f electrons can distort a crystal far more here than it really does: in our tests it strained a cubic one by 3.5%.", "The moments on neptunium are the spins alone, without the orbital moment, which opposes the spin and is usually as large or larger. The real moments on neptunium, and their order, may be quite different, and in many such metals they vanish.", "DFT can miss strong correlation in the 5f bands of neptunium, so the real states at the Fermi level may be quite different.", "r²SCAN can give a metal moments that are too large, or that the real one lacks, and can choose the wrong order.", "r²SCAN's large moments on Cr made several metals' volumes over 5% too large in our tests."], "caution": "The crystal's structure or ground state is in some doubt; see the notes after the results.", "values": {"is_altermagnet": false, "largest_spin_moment_within_a_sphere_μB": 3.72}, "structure": {"cell": {"a": 3.899, "b": 4.177, "c": 11.285}, "sites": [["Np", "2a", 0, 0, 0], ["Cr", "4j", 0.5, 0, 0.2436], ["Ge", "4i", 0, 0, 0.3876]], "relaxed_in": "r²SCAN", "starting_structure": "a calculated one from the Materials Project"}, "ground_state": {"method": "r²SCAN", "program": "dft", "energy_above_hull_meV_per_atom": 0, "magnetic_order": "antiferromagnetic", "kind_of_order_is_decided_in_this_method": false}, "notes_on_the_results": {"notes": ["It isn't an altermagnet, since a translation takes one spin's atoms to the other's, which makes the two spins' bands the same at every k-point. None of the orders that were searched is one.", "The remaining notes are on the crystal's structure and ground state.", "The crystal's relaxation began in space group I4/mmm with 5 atoms in the primitive cell, and didn't keep that symmetry.", "The magnetic order is undecided, since the states that were compared may fill their orbitals differently.", "An earlier run with moments ended about 17 meV per atom below the ground state that is given, in a state of the electrons that the final runs didn't find again. So the crystal's energy is probably too high by about that, and the differences between its magnetic orders are in doubt."]}}